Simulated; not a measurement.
{"formula": "Pu2BrCl8", "space_group": "P-1", "property": "orbital make-up of the electronic states", "method": {"name": "r²SCAN+rVV10, with Löwdin's projections of the states", "program": "our DFT code", "known_error": "In our tests on 61 crystals, our DFT code and VASP agreed within 0.05 eV on a centre and 1 point on a share nine times in ten, but another choice of orbitals often changes a share by 10 to 60% of itself, and typically moves a centre by 0.1 eV, or by 0.3 for an early metal's d and 0.7 for a metal's p."}, "notes": ["Our DFT code projects the states on free atoms' orbitals, made orthogonal by Löwdin's method, and our own script averages over energy, so counts and shares are approximate.", "A shell's centre is the mean energy of the middle 80% of its filled states, over all its element's atoms, and its marks are the means around their 10% and 90% points. Its count includes its share of the bonds, so a formally empty shell has one too.", "Energies are from the valence-band top, and states are counted down to −12 eV, or −17 for Pu 6d, Br 4p and Cl 3p. A shell may have gaps between its marks, so its centre is a mean and needn't be a level. Weight in a distant band can pull a mark far out, and the centre too.", "In reality the 5f states of Pu are much changed by spin–orbit coupling and by correlation, which are left out, so their figures are only a rough guide.", "The shares of the highest filled and the lowest empty state are means over any states that are degenerate with them. Those within 0.3 eV can differ, since a flatter band nearby can outweigh that state.", "The rest of the states lies in shells that aren't named, such as most elements' outer s, or in no orbital, as between the atoms. Most metals' empty p shells aren't projected on, so their neighbours' counts and shares take in part of that weight.", "The d shell of Pu is wide enough to take in part of the neighbours' states, so its weight in the filled states can be too high.", "These states are calculated without spin–orbit coupling, which would split Br 4p, and could mix or swap the make-up of the band edges.", "The remaining notes are on the crystal's structure and ground state.", "A partly filled 5f shell has several states in r²SCAN, and a calculation can end in one that is up to 0.1 eV per atom above the lowest, with another gap and another ranking of the magnetic orders. An order of the 5f electrons can distort a crystal far more here than it really does: in our tests it strained a cubic one by 3.5%.", "r²SCAN puts the filled 5f levels of plutonium too high and the empty ones too low, so the real gap may be much wider than r²SCAN's, as it was by 1.5 to 2 eV in our tests of three dioxides.", "With spin–orbit coupling a gap in r²SCAN+rVV10 is usually too narrow, so it needn't be nearer the real one than the gap without.", "r²SCAN+rVV10 can choose the wrong magnetic order, or give one to a crystal that really has none."], "caution": "The crystal's structure or ground state is in some doubt; see the notes after the results.", "structure": {"cell": {"a": 5.907, "b": 7.115, "c": 8.476, "alpha": 114.11, "beta": 92.56, "gamma": 100.58}, "sites": [["Pu", "2i", 0.0013, 0.4584, 0.2412], ["Br", "1a", 0, 0, 0], ["Cl", "2i", 0.1312, 0.2949, 0.4561], ["Cl", "2i", 0.195, 0.3502, 0.9243], ["Cl", "2i", 0.3475, 0.7573, 0.33], ["Cl", "2i", 0.4112, 0.745, 0.8027]], "relaxed_in": "r²SCAN+rVV10", "starting_structure": "a calculated one from the Alexandria database"}, "values": {"filled_shells": {"Pu 6d": {"electrons_per_atom": 2.2, "centre_eV": null, "lower_mark_eV": null, "upper_mark_eV": -1.4}, "Pu 5f": {"electrons_per_atom": 4.9, "centre_eV": -1.21, "lower_mark_eV": -2.3, "upper_mark_eV": -0.2}, "Br 4p": {"electrons_per_atom": 5.0, "centre_eV": -1.81, "lower_mark_eV": -4.0, "upper_mark_eV": -0.3}, "Cl 3p": {"electrons_per_atom": 5.2, "centre_eV": -1.86, "lower_mark_eV": -3.3, "upper_mark_eV": -0.5}}, "shares_within_0.3_eV_of_the_valence_band_top_percent": {"Cl 3p": 54, "Pu 5f": 31, "Br 4p": 13, "Pu 6d": 1, "the rest": 1}, "shares_within_0.3_eV_of_the_conduction_band_bottom_percent": {"Pu 5f": 39, "Br 4p": 33, "Cl 3p": 25, "Pu 6d": 1, "the rest": 2}, "shares_of_the_highest_filled_state_percent": {"Cl 3p": 53, "Pu 5f": 38, "Br 4p": 7, "Pu 6d": 1, "the rest": 2}, "shares_of_the_lowest_empty_state_percent": {"Br 4p": 45, "Cl 3p": 32, "Pu 5f": 20, "Pu 6d": 1, "the rest": 2}}, "ground_state": {"method": "r²SCAN+rVV10", "program": "our DFT code", "energy_above_hull_meV_per_atom": 157, "magnetic_order": "antiferromagnetic"}, "notes_on_the_results": {"notes": ["Part of Pu 6d lies far down, among the s bands, which pull its lower mark down to −14.3 eV, and can pull its centre too, which comes out at −5.30 eV, so neither is given as a value.", "The remaining notes are on the crystal's structure and ground state.", "The crystal's relaxation began in space group C2/m with 11 atoms in the primitive cell, and didn't keep that symmetry.", "The ground state's moments on plutonium are the spins alone, without the orbital moments that spin–orbit coupling brings. The real moments on plutonium, and their order, may be quite different, or they may vanish.", "Against the structure on which the magnetic orders were first compared, the lowest one's relaxation strains the crystal by up to 11.2% and shifts atoms by up to 0.59 Å."]}, "run_times": {"this_property": ["Our DFT code, r²SCAN+rVV10 single point with density of states (22 atoms, 75 k-points, 320-point k-mesh for the density of states, spin-polarised): 4.9 min on 16 vCPUs (Intel Xeon)."]}}